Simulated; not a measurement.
{"material": "amorphous Hf₄₈Zr₃₁Ta₁₁Al₁₀ oxide", "family": "amorphous high-κ oxides", "design": {"base": "Hf", "second": "Ta", "second_percent": 11, "third": "Al", "third_percent": 10, "fourth": "Zr", "fourth_percent": 31, "nitrogen": 0}, "nominal_atomic_percent": {"Al": 3.33, "Hf": 15.97, "O": 66.72, "Ta": 3.66, "Zr": 10.32}, "method": "The learned potential PET-MAD-S 1.6 cooled 6 melts of about 100 atoms (starting temperature 4400 to 4500 K) at 96 to 99 K/ps, with its pressure corrected to DFT's, to 45% of their starting temperature, and then to 300 K in a few ps. r²SCAN+rVV10 then relaxed each glass's atoms and volume at 0 K. Springs kept the hot anions from pairing. So fast a quench leaves more disorder than a real glass has, and the composition may really crystallise or unmix. VASP then calculated the cells in r²SCAN+rVV10 at one k-point, without spin. A cell counts as relaxed if no force is over 0.15 eV/Å. A learned potential proposes how the ions follow a strain or a field, and directions in which it slides are pinned. That can leave one cell's modulus a fifth too high. The moduli are Voigt's averages, an upper bound. Neighbours are counted within 1.32 times the cation's usual distance to its three nearest anions, and their means are over the cations. The mean bond length averages each kind of bond's median. The formation energy is from the elements' crystals and molecules, whose runs had their own cutoff and k-meshes, with no correction. The electrons' responses are plain r²SCAN's. The spectrum is of independent electrons on a finer mesh, with the empty bands raised by HSE06's shift. Tauc's line is fitted where α is 30,000 to 200,000 per cm, and no gap is given where it ends well below the cells' lowest transitions. The index is at 633 nm, from ε∞ in a finite field, with that spectrum's dispersion.", "check_against_measurements": {"summary": "Against measurements on dense films and bulk glasses of oxides and oxynitrides, this method's mean error, and its root-mean-square error in a change, were: density 1% low and 5% (45 cases); Young's modulus 18% low and 21% (29 cases); index 1% high and 3% (34 cases); dielectric constant κ 3% low and 37% (76 cases); Tauc gap 13% low and 23% (31 cases, and 1 with no value). Over amorphous materials of all sorts, they were 1% high and 2% for 50 bond lengths, and 1% high and 13% for 53 coordination numbers. No formation energy or thermal conductivity was compared.", "properties": {"density": {"bar": "met", "least_change_taken_as_resolved": "12%"}, "Young's modulus": {"bar": "missed, with an error in a change of 21% (23% among films), against a bar of 11% and 64% for predicting no change", "least_change_taken_as_resolved": "26%"}, "refractive index": {"bar": "missed, with an error in a change of 4.1% among films, against a bar of 3.5% and 19% for predicting no change", "least_change_taken_as_resolved": "7%"}, "dielectric constant κ": {"bar": "missed, with an error in a change of 37% (45% among films), against a bar of 15% and 90% for predicting no change", "least_change_taken_as_resolved": "57%"}, "Tauc gap": {"bar": "missed, with an error in a change of 23%, against a bar of 9% and 39% for predicting no change", "least_change_taken_as_resolved": "26%"}, "mean bond length": {"bar": "missed, with an error in a change of 2.7% among films, against a bar of 2% and 22% for predicting no change", "least_change_taken_as_resolved": "4%"}, "mean coordination number": {"bar": "missed, with an error in a change of 13% (15% among films), against a bar of 10% and 69% for predicting no change", "least_change_taken_as_resolved": "17%"}}}, "known_limit": "In the comparison with measurements, five of nine films with much La or Zr had a calculated κ of 1.6 to 1.8 times the measured one, though two of LaLuO₃ had a third too little. So a rise in κ that comes from adding either may not be real.", "density_g_per_cm3": {"mean": 7.538, "standard_error": 0.108, "cells": 6}, "youngs_modulus_gpa": {"mean": 130.45, "standard_error": 7.009, "cells": 6}, "refractive_index": {"mean": 2.09, "standard_error": 0.018, "cells": 4}, "static_dielectric_constant": {"mean": 18.138, "standard_error": 1.279, "cells": 4}, "tauc_gap_ev": {"mean": 5.046, "standard_error": 0.062, "cells": 4}, "mean_coordination": {"mean": 6.16, "standard_error": 0.09, "cells": 6}, "mean_bond_length_angstrom": {"mean": 2.078, "standard_error": 0.004, "cells": 6}, "formation_energy_ev_per_atom": {"mean": -3.567, "standard_error": 0.005, "cells": 6}, "reuss_lower_bound_on_youngs_modulus_gpa": 105.672, "neighbours": {"Al": {"O": {"number": 4.55, "median_distance_angstrom": 1.806}}, "Hf": {"O": {"number": 6.375, "median_distance_angstrom": 2.104}}, "O": {"Al": {"number": 0.227, "median_distance_angstrom": 1.806}, "Hf": {"number": 1.526, "median_distance_angstrom": 2.104}, "Ta": {"number": 0.314, "median_distance_angstrom": 1.986}, "Zr": {"number": 1.005, "median_distance_angstrom": 2.129}}, "Ta": {"O": {"number": 5.727, "median_distance_angstrom": 1.986}}, "Zr": {"O": {"number": 6.5, "median_distance_angstrom": 2.129}}}, "spectrum": {"note": "Near and below the gap it includes the defect states that so fast a quench leaves.", "photon_energy_ev": [4.0, 4.5, 5.0, 5.5, 6.0, 6.5, 7.0, 7.5, 8.0], "epsilon_2": [0.0, 0.0, 0.023, 0.289, 1.033, 2.326, 3.764, 4.729, 5.231]}, "notes_on_the_results": {"remarks": ["HSE06's highest filled and lowest empty levels at Γ, which may be a defect's, lie 5.13, 4.79, 4.73, 4.79 eV apart in the cells. It puts the six levels on each side of the gap 1.11 eV further apart, on average, than r²SCAN does.", "Tauc's line is fitted to the cells' mean r²SCAN spectrum of independent electrons, raised by that much, where α is 30,000 to 200,000 cm⁻¹. α first reaches 10,000 cm⁻¹ at 5.25 eV and 100,000 cm⁻¹ at 5.95 eV.", "The cells' own indices are 2.058, 2.060, 2.126, 2.114, and those cells' mean density is 7.537 g/cm³."]}, "run_times": ["melt and quench on the learned potential PET-MAD-S 1.6 (with VASP's single points, to correct its pressure), 6 runs (97 to 102 atoms): 5,902 to 11,372 s each on 4 vCPUs (AMD EPYC).", "r²SCAN+rVV10 relaxation in VASP, 6 runs (97 to 102 atoms): 304 to 924 s each on 16 vCPUs (AMD EPYC, Intel Xeon).", "r²SCAN response to a field in VASP, 4 runs (97 to 102 atoms): 861 to 1,889 s each on 16 vCPUs (AMD EPYC, Intel Xeon).", "r²SCAN+rVV10 force constants in VASP, 4 runs (97 to 102 atoms): 627 to 899 s each on 16 vCPUs (AMD EPYC, Intel Xeon).", "r²SCAN+rVV10 elastic constants in VASP, 6 runs (97 to 102 atoms): 702 to 1,157 s each on 16 vCPUs (AMD EPYC, Intel Xeon).", "HSE06 levels in VASP, 4 runs (97 to 102 atoms): 186 to 366 s each on 16 vCPUs (AMD EPYC, Intel Xeon).", "r²SCAN optical spectrum in VASP, 4 runs (97 to 102 atoms): 479 to 692 s each on 16 vCPUs (AMD EPYC, Intel Xeon)."]}